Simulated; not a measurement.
{"formula": "FeAuBr5", "space_group": "C2/c", "property": "electric field gradients and quadrupole couplings", "method": {"name": "r²SCAN+U+rVV10 (U = 2.5 eV on Fe)", "program": "dft", "known_error": "These runs use the DFT code's usual PAW data, as the ground state did."}, "notes": ["The gradients are for atoms at rest. Vzz is the tensor's principal value of largest size. A coupling is the size of eQVzz/h, for the isotope's tabulated quadrupole moment Q (Stone, IAEA, INDC(NDS)-0833, 2021). A site's number counts its element's sites in the structure's order.", "Spin–orbit coupling is left out, which can move the gradients at and beside Au. In our tests it moved some heavy elements' by next to nothing, and Bi's in Bi₂Se₃ by over half.", "The gradients are those of the magnetic state, whose order, uneven filling of the orbitals or slight distortion can give a site a gradient or an asymmetry that the structure's symmetry forbids. Where it makes a site's atoms differ, the largest is given. An NQR line leaves out the hyperfine field of that order, which would split it.", "The remaining notes are on the crystal's structure and ground state.", "r²SCAN+U+rVV10 can choose the wrong magnetic order, or give one to a crystal that really has none."], "caution": "Some of these results are doubtful; see the notes after them.", "structure": {"cell": {"a": 9.431, "b": 10.518, "c": 10.341, "beta": 122.11}, "sites": [["Fe", "4e", 0, 0.4405, 0.25], ["Au", "4a", 0, 0, 0], ["Br", "4e", 0, 0.9565, 0.25], ["Br", "8f", 0.0385, 0.3229, 0.4529], ["Br", "8f", 0.2199, 0.3986, 0.8514]], "relaxed_in": "r²SCAN+U+rVV10 (U = 2.5 eV on Fe)", "starting_structure": "a calculated one from the Alexandria database"}, "values": {"sites": {"Fe": {"Vzz_1e21_V_per_m2": 7.63, "asymmetry": 0.66}, "Au": {"Vzz_1e21_V_per_m2": 11.4, "asymmetry": 0.9, "Vzz_axis": "at 88° to its shortest bond (to Br)", "isotope": "197Au", "quadrupole_coupling_size_MHz": 151, "highest_NQR_line_MHz": 85.0}, "Br1": {"Vzz_1e21_V_per_m2": 68.5, "asymmetry": 0.13, "isotope": "79Br", "quadrupole_coupling_size_MHz": 511, "highest_NQR_line_MHz": 256}, "Br2": {"Vzz_1e21_V_per_m2": 20.4, "asymmetry": 0.12, "isotope": "79Br", "quadrupole_coupling_size_MHz": 152, "highest_NQR_line_MHz": 76.3}, "Br3": {"Vzz_1e21_V_per_m2": -36.8, "asymmetry": 0.97, "isotope": "79Br", "quadrupole_coupling_size_MHz": 275, "highest_NQR_line_MHz": 158}}}, "ground_state": {"method": "r²SCAN+U+rVV10", "program": "dft", "energy_above_hull_meV_per_atom": 105, "magnetic_order": "antiferromagnetic"}, "notes_on_the_results": {"notes": ["By Löwdin's projections in the DFT code, Au's d orbitals hold 9.54 electrons, and dxy + dx²−y² − (dxz + dyz)/2 − dz² is −0.19, with z along the axis of Vzz. These counts move charge from anions to cations, so they compare only between sites with like neighbours, and to about 0.03 electron. A positive imbalance makes Vzz more positive, but uneven p orbitals, which aren't counted, often outweigh it.", "The gradient at Au is less sure than the known error says. Those of linear gold(I) were 11 to 38% too small, and those of square-planar gold(III) up to 1.9 mm/s off, most of all where the measured one is near zero.", "At Fe, Br1, Br2 and Br3, a coarser mesh of k-points may change the gradient by up to a quarter, or by 0.04 × 10²¹ V/m² where it is small.", "Where the asymmetry is near 1, Vzz's sign and axis say little.", "The remaining notes are on the crystal's structure and ground state.", "The crystal's relaxation moved far from the starting structure.", "The electrons with a U may settle in several states, and this is the lowest that a search found in this cell.", "The crystal comes out as a metal with its U, which suits insulators: a U favours moments, and an order of charges or orbitals that would open a gap can be missed."]}, "run_times": {"this_property": ["r²SCAN+U+rVV10 single point with electric field gradients (28 atoms, 120 k-points, spin-polarised): 66 s on 16 vCPUs (Intel Xeon).", "r²SCAN+U+rVV10 single point with electric field gradients on a coarser k-mesh as a check (28 atoms, 60 k-points, spin-polarised): 92 s on 16 vCPUs (Intel Xeon).", "r²SCAN+U+rVV10 single point (28 atoms, 120 k-points, spin-polarised): 79 s on 16 vCPUs (AMD EPYC).", "Together these used 63 vCPU-minutes."]}}